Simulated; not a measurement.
{"formula": "ScCo2CP", "space_group": "Cmcm", "property": "plasma frequency and Fermi velocity", "method": {"name": "r²SCAN", "program": "The DFT code and BoltzTraP2 26.3.1", "known_error": "In our tests on 28 metals, its plasma frequencies missed the measured ones by 13% in the median and were mostly too high, most of all in the magnets Fe and FeSn, at 1.7 and 2.6 times the measured."}, "notes": ["BoltzTraP2 interpolated the bands from 306 irreducible k-points. The sums over the Fermi surface are at 300 K, without spin–orbit coupling. The plasma frequency is Drude's, unscreened. All electrons are taken to have one mean free path λ, which isn't calculated. Correlations that make electrons heavier are left out.", "These are the figures of the magnetic order that is given, and can change much with that order.", "The remaining notes are on the crystal's structure and ground state.", "r²SCAN puts the magnetic metals Cr, Fe and Co too low in energy beside many of their compounds, so one that has been made can seem unstable, most of all where that element is among its competing phases."], "caution": "The crystal's structure or ground state is in some doubt; see the notes after the results.", "structure": {"cell": {"a": 3.461, "b": 10.409, "c": 6.409}, "sites": [["Sc", "4c", 0, 0.4643, 0.25], ["Co", "8f", 0, 0.1651, 0.053], ["C", "4a", 0, 0, 0], ["P", "4c", 0, 0.7339, 0.25]], "relaxed_in": "r²SCAN", "starting_structure": "a calculated one, made by putting other elements into a structure from the Materials Project or the Crystallography Open Database and relaxing it with the learned potential PET-OMat"}, "values": {"plasma_frequency_eV": 2.83, "rms_fermi_velocity_1e5_m_per_s": 2.25, "resistivity_times_mean_free_path_1e-16_ohm_m2": 15.2, "lowest_plasma_frequency_eV": 2.7, "highest_plasma_frequency_eV": 2.91, "resistivity_times_mean_free_path_along_best_axis_1e-16_ohm_m2": 14.8, "resistivity_times_mean_free_path_along_worst_axis_1e-16_ohm_m2": 16.0, "spin_polarisation_of_current_percent": 3}, "ground_state": {"method": "r²SCAN", "program": "dft", "energy_above_hull_meV_per_atom": 50, "magnetic_order": "ferromagnetic", "kind_of_order_is_decided_in_this_method": false}, "notes_on_the_results": {"notes": ["The plasma frequency is 2.91 eV along c, 2.88 along b and 2.70 along a, with a root mean square of 2.83.", "The resistivity times λ is 14.8 × 10⁻¹⁶ Ω m² along b, 14.9 along c and 16.0 along a, with a harmonic mean of 15.2.", "The mean plasma frequency is 2.03 eV for the majority spin and 1.97 eV for the minority spin, which add in squares. In these sums the two spins have 0.41 and 0.30 states per eV and atom, with root-mean-square velocities of 2.12 and 2.41 × 10⁵ m/s. With one relaxation time, the current's spin polarisation is 3%, in favour of the majority spin.", "The remaining notes are on the crystal's structure and ground state.", "The magnetic order is undecided, since the lowest states are too close to rank with confidence. DFT often gives a metal weak moments that the real one lacks, so this one's may not be real."]}, "run_times": {"this_property": ["r²SCAN single point with band energies, 3 runs (10 atoms, 750 k-points, spin-polarised): from 13 s (bands at 144 k-points) to 30 s (bands at 320 k-points) on 16 vCPUs (AMD EPYC), summing to 61 s.", "BoltzTraP2, band interpolation and Boltzmann transport, 2 runs (10 atoms, 12 bands): 5 s (144 irreducible k-points) and 5 s (306 irreducible k-points) on 4 vCPUs (Intel Xeon).", "Together these used 17 vCPU-minutes."]}}